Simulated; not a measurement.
{"formula": "CsYHgSe3", "space_group": "Cmcm", "property": "relaxed structure and ground state", "method": {"name": "BLYP", "program": "dft", "in_general": "The crystal is relaxed with density functional theory in a plane-wave PAW code, using BLYP, a GGA functional, with spin. DFT starts from a learned potential's guess (PET-MAD or PET-OMat) where that lies near the starting structure, and from the starting structure too where the guess goes far. A few collinear magnetic orders are tried wherever a moment survives, and the relaxation keeps the starting symmetry unless such an order lowers it. All this is at 0 K, for perfectly ordered crystals, without zero-point energy, spin–orbit coupling, a Hubbard U or long-range dispersion forces."}, "values": {"volume_Å3_per_atom": 35.49, "density_g_per_cm3": 5.14, "formation_energy_eV_per_atom": -1.223, "band_gap_eV": 1.3, "least_direct_gap_eV": 1.3, "magnetic_order": "none"}, "structure": {"cell": {"a": 4.414, "b": 16.862, "c": 11.443}, "sites": [["Cs", "4c", 0, 0.2615, 0.25], ["Y", "4a", 0, 0, 0], ["Hg", "4c", 0, 0.552, 0.25], ["Se", "4c", 0, 0.9453, 0.25], ["Se", "8f", 0, 0.3846, 0.5384]], "relaxed_in": "BLYP", "starting_structure": "a measured one from the Crystallography Open Database", "before_relaxation": {"space_group": "Cmcm", "cell": {"a": 4.223, "b": 15.839, "c": 10.997}, "sites": [["Cs", "4c", 0, 0.2563, 0.25], ["Y", "4a", 0, 0, 0], ["Hg", "4c", 0, 0.5472, 0.25], ["Se", "4c", 0, 0.9399, 0.25], ["Se", "8f", 0, 0.3784, 0.5416]]}}, "measured": ["Measured at 153 K: a = 4.223 Å, b = 15.839 Å and c = 10.997 Å (Mitchell et al., Inorganic Chemistry, 2003; COD 4313795). The relaxed volume is 15.8% larger. In the measured cell, the relaxed fractional coordinates put every atom within 0.11 Å of its measured place."], "notes_on_the_results": {"notes": ["Relaxed CsYHgSe₃: space group Cmcm, 12 atoms in the primitive cell, 35.49 Å³ per atom, 5.14 g/cm³", "Neighbours: Cs has 8 Se (2 at 3.80, 2 at 3.90 and 4 at 4.10 Å). Y has 6 Se (4 at 2.97 and 2 at 3.01 Å) [YSe₆ octahedron, angles 84 to 96°]. Hg has 4 Se (2 at 2.65 and 2 at 2.85 Å) [HgSe₄ tetrahedron, angles 102 to 132°]. Se1 has 2 Hg at 2.85 Å, 2 Y at 3.01 Å and 2 Cs at 3.80 Å. Se2 has 1 Hg at 2.65 Å, 2 Y at 2.97 Å and 3 Cs (1 at 3.90 and 2 at 4.10 Å). The shortest Y–Hg distance is 3.72 Å.", "Formation energy: −1.223 eV per atom, from bcc Cs (space group Im-3m), hcp Y (space group P6_3/mmc), solid Hg (space group R-3m) and trigonal Se (space group P3_121).", "Magnetism: no moments survive from a start with parallel spins.", "Band gap (BLYP): 1.30 eV, direct, at Γ."]}, "run_times": {"this_calculation": ["BLYP single point (12 atoms, 24 k-points, spin-polarised): 10 s on 4 vCPUs (AMD EPYC).", "BLYP relaxation, 2 runs (12 atoms, 24 k-points): 11 s (3 steps) and 18 s (8 steps) on 4 vCPUs (AMD EPYC).", "BLYP relaxation (12 atoms, 120 k-points, 2 steps): 7 s on 16 vCPUs (AMD EPYC).", "BLYP single point with band energies, 2 runs (12 atoms, 24 k-points): 7 s (bands at 4 k-points) and 15 s (bands at 48 k-points) on 4 vCPUs (AMD EPYC).", "Together these used 5.9 vCPU-minutes."]}}